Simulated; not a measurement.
{"formula": "RbSrFe2Br8", "space_group": "P1", "property": "relaxed structure and formation energy", "method": {"name": "r²SCAN+U+rVV10 (U = 2.5 eV on Fe)", "program": "dft", "known_error": "On oxides and halides with a U in our tests, it missed measured formation enthalpies by 0.03 eV per atom and volumes by 2% on average. Its competing phases and elements may have used any of our builds. Put on one zero, their energies agreed within 0.13 meV per atom in nine of ten, but about one magnetic run in fifty ended in another state."}, "notes": ["A learned potential took the relaxation's first steps, and DFT finished it. No distortion of lower symmetry was looked for, except any that an order of spins or orbitals brings, so the crystal may be unstable against one.", "The hull is built from a list of measured and predicted phases of these elements, in the same method. Most of those were relaxed by a learned potential and then loosely by DFT, which in a few left the potential's cell as it was.", "The energies of the metals with a U, and of O₂, F₂ and Cl₂, each have a shift that is fitted to measured formation enthalpies.", "A label such as Fe1 counts that element's sites, in the structure's order.", "The formation energy is relative to bcc Rb, fcc Sr (ferromagnetic in r²SCAN+rVV10, unlike the real metal; the moments lower that metal by about 8 meV per Sr atom), Fe's fitted energy and solid Br₂.", "Our list of phases has no other structure of this formula, so none was compared.", "Its gap is called direct or indirect in the zone of the magnetic cell, which is twice as large as the crystal's primitive cell and folds its bands.", "In our tests on five chlorides and bromides, the gap in r²SCAN with a U was up to 1.5 eV too narrow.", "r²SCAN+U+rVV10 can choose the wrong magnetic order, or give one to a crystal that really has none.", "With a U, an order of the d orbitals can distort a crystal far more than it really does."], "caution": "Some of these results are doubtful; see the notes after them.", "structure": {"cell": {"a": 6.159, "b": 6.469, "c": 11.21, "alpha": 86.59, "beta": 86.35, "gamma": 65.02}, "sites": [["Rb", "1a", 0, 0, 0], ["Sr", "1a", 0.9294, 0.095, 0.4636], ["Fe", "1a", 0.2436, 0.3649, 0.2288], ["Fe", "1a", 0.624, 0.5868, 0.7195], ["Br", "1a", 0.1789, 0.7525, 0.2735], ["Br", "1a", 0.2375, 0.8899, 0.7015], ["Br", "1a", 0.3925, 0.243, 0.0293], ["Br", "1a", 0.4342, 0.1113, 0.4034], ["Br", "1a", 0.5923, 0.238, 0.7035], ["Br", "1a", 0.765, 0.6067, 0.9037], ["Br", "1a", 0.8257, 0.3922, 0.2388], ["Br", "1a", 0.8957, 0.5851, 0.5594]], "relaxed_in": "r²SCAN+U+rVV10 (U = 2.5 eV on Fe)", "before_relaxation": {"source": "a calculated one from the Alexandria database", "space_group": "P-3", "cell": {"a": 6.995, "c": 10.506}, "sites": [["Rb", "1a", 0, 0, 0], ["Sr", "1b", 0, 0, 0.5], ["Fe", "2d", "1/3", "2/3", 0.2421], ["Br", "2d", "1/3", "2/3", 0.0181], ["Br", "6g", 0.0031, 0.3414, 0.3136]]}}, "values": {"formation_energy_eV_per_atom": -1.332, "energy_above_hull_meV_per_atom": 54, "band_gap_eV": 0.93, "gap_is_direct": false, "least_direct_gap_eV": 0.96, "density_g_per_cm3": 3.8, "volume_Å3_per_atom": 33.65, "magnetic_order": "antiferromagnetic", "kind_of_order_is_decided_in_this_method": true, "net_moment_μB_per_formula_unit": 0.0, "dimensions_of_bonding": 3, "is_polar": true, "nearest_neighbours_Å": {"Fe–Br": 2.32, "Sr–Br": 3.01, "Rb–Br": 3.39}, "neighbours": {"Rb": "8 Br at 3.39 to 4.11 Å [2 more Br at 4.40 to 4.45 Å]", "Sr": "8 Br at 3.01 to 3.49 Å", "Fe1": "4 Br at 2.41 to 2.50 Å [FeBr₄ tetrahedron, angles 102 to 120°]", "Fe2": "4 Br (1 at 2.32, 1 at 2.36 and 2 at 2.37 Å) [FeBr₄ tetrahedron, angles 104 to 113°]", "Br1, Br2 and Br7": "1 Fe at 2.37 to 2.50 Å, 1 Sr at 3.01 to 3.25 Å and 1 Rb at 3.40 to 3.59 Å", "Br3 and Br6": "1 Fe at 2.32 to 2.41 Å and 2 Rb at 3.39 to 3.68 Å", "Br4 and Br8": "1 Fe at 2.37 to 2.49 Å and 2 Sr at 3.12 to 3.49 Å", "Br5": "1 Fe at 2.36 Å, 1 Sr at 3.22 Å and 1 Rb at 4.11 Å"}, "shortest_distances_of_other_pairs_Å": {"Sr–Fe": 3.92}, "lowest_mixture_of_other_formulas": [{"formula": "RbSr2Br5", "space_group": "P2_1/c", "share_of_atoms": 0.333, "formation_energy_eV_per_atom": -2.347, "structure_is_from": "the Materials Project"}, {"formula": "FeBr2", "space_group": "P-3m1", "share_of_atoms": 0.25, "formation_energy_eV_per_atom": -0.838, "structure_is_from": "the Materials Project"}, {"formula": "RbFeBr4", "space_group": "P2_1/c", "share_of_atoms": 0.25, "formation_energy_eV_per_atom": -1.139, "structure_is_from": "our own calculations"}, {"formula": "FeBr3", "space_group": "R-3", "share_of_atoms": 0.167, "formation_energy_eV_per_atom": -0.658, "structure_is_from": "the Materials Project"}], "energy_above_that_mixture_meV_per_atom": 54}, "notes_on_the_results": {"notes": ["The crystal's relaxation began in space group P-3 with 12 atoms in the primitive cell, and didn't keep that symmetry.", "Through its 8 Br, Sr shares edges with 2 Fe, and corners with 4 Sr and 4 Fe. Through its 4 Br, each Fe shares an edge with 1 Sr, and corners with 2 Sr. That count leaves out Rb.", "Occupations of the d shells' natural orbitals, out of 1 for each spin, with U = 2.5 eV on Fe: Fe1, majority 1.00 × 5 and minority 0.99, 0.12, 0.10, 0.07, 0.05; Fe2, majority 1.00 × 5 and minority 0.28 × 2, 0.25, 0.13, 0.11.", "The electrons with a U may settle in several states, and this is the lowest that a search found in this cell. The orbitals with a U have less symmetry than the starting structure, and the atoms were free to follow."]}, "run_times": {"relaxation_and_ground_state": ["The learned potential PET-OMat, first guess at the structure, which DFT may not use (12 atoms): 9 s on 4 vCPUs (Intel Xeon).", "r²SCAN+U+rVV10 single point, 2 runs (12 atoms, 24 k-points, spin-polarised): 77 s to 17 min each on 4 vCPUs.", "r²SCAN+U+rVV10 single point, 2 runs (12 atoms, 60 k-points, spin-polarised, light settings): 63 s to 3.4 min each on 16 vCPUs (Intel Xeon).", "r²SCAN+U+rVV10 search for the lowest filling of the orbitals, 4 runs (spin-polarised, light settings): from 42 s (24 atoms, 4 k-points) to 11 min (12 atoms, 9 k-points) on 4 vCPUs, summing to 22 min.", "r²SCAN+U+rVV10 single point, 3 runs (12 atoms): from 15 s (32 k-points, light settings) to 43 s (24 k-points, spin-polarised) on 4 vCPUs (AMD EPYC), summing to 83 s.", "r²SCAN+U+rVV10 single point, 63 runs: from 8 s (12 atoms, 60 k-points, light settings) to 2.0 min (24 atoms, 54 k-points, spin-polarised) on 16 vCPUs, summing to 27 min.", "r²SCAN+U+rVV10 relaxation, 12 runs (spin-polarised): from 28 s (12 atoms, 108 k-points, 2 steps) to 5.0 min (12 atoms, 60 k-points, 23 steps) on 16 vCPUs, summing to 18 min.", "r²SCAN+U+rVV10 relaxation, unconverged (12 atoms, 108 k-points, spin-polarised, 30 steps): 51 min on 16 vCPUs (Intel Xeon).", "r²SCAN+U+rVV10 single point with band energies, 2 runs (24 atoms, 54 k-points, spin-polarised): 2.1 min (bands at 52 k-points) and 2.8 min (bands at 100 k-points) on 16 vCPUs (Intel Xeon).", "Together these used 31 vCPU-hours."]}}